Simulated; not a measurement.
{"material": "amorphous Nb₀.₈Ho₀.₂O₂.₃ on GaN", "family": "amorphous insulators on GaN and silicon carbide", "design": {"channel": "GaN", "host": "Nb", "guest": "Ho", "share": 0.2, "nitrogen": 0}, "what": "one periodic stack of amorphous Nb₀.₈Ho₀.₂O₂.₃ and GaN(0001), with two interfaces", "formula": "Ga120Ho6Nb24H18N120O78", "method": "Quenched from the melt with the learned potential PET-MAD, and partly relaxed in r²SCAN (our DFT code) with the channel's inner planes held. The barriers use this stack's line-up, HSE06 edges for the channel, and dielectric-dependent PBE0 edges for the vibrating glass. The channel is two mirrored halves, whose backs are capped with hydrogen and face each other across a gap.", "check_against_measurements": {"summary": "Barriers for holes were compared with 18 photoemission values from three groups, mostly of simple oxides on GaN. A change of insulator within one group's values was 0.63 eV off, against 1.03 eV for predicting no change, but among the metal oxides alone it was hardly better than predicting no change. Barriers for electrons failed the same check (1.6 eV off, no better than no change), and oxynitrides, the interface's own dipole and the other properties are unchecked.", "properties": {"barrier for holes": {"bar": "missed, with an error in a change of 0.63 eV, where 0.5 was allowed and predicting no change gives 1.03", "least_change_taken_as_resolved": "0.65 eV"}}, "failed": {"barrier for electrons": "an error in a change of 1.63 eV, against a bar of 0.50 and 1.60 for predicting no change"}}, "known_limit": "Against 12 measured cases on GaN and SiC, ten of this method's conduction edges were within about 0.8 eV, as often high as low. MgO's was about 3 eV too low, and that of an oxide of Al and Ti 1.5 eV too high. So a change in the barrier for electrons between insulators was no better than predicting none. Where our DFT code holds a lanthanide's 4f shell in the core, it uses pslibrary's PAW files with an added f projector. That projector was set by agreement with VASP, so a repeat in VASP isn't wholly independent.", "caveats": ["The learned potential treated Ho as Y. DFT has Ho with its 4f shell in the core, so the edges leave out any 4f levels.", "By our own rule, a cell is partly crystallised if its cations' strongest Bragg peak is over half a perfect crystal's. Glassy ones have 0.15 to 0.4 of it, and some lie between.", "The hybrid's gaps of these glasses can miss those of real films by about 2 eV either way. Silica's is 9.9 eV against a measured 8.9 (Afanas'ev and Stesmans, 2000), and MgO's barriers on GaN are 2.3 eV for holes and 0.1 for electrons, against a measured 1.2 and 2.8 (Supardan and colleagues, 2019)."], "quench_ps": 13.8, "partly_crystallised": false, "strongest_bragg_peak_of_the_cations": 0.303, "barriers_ev": {"electrons": 1.065, "holes": 1.091}, "r2scan_gap_at_one_k_point_ev": 2.38, "largest_force_left_ev_angstrom": 0.149, "structure_from_learned_potential": {"lattice_angstrom": [[9.567, 5.524, 0.0], [-9.567, 5.524, 0.0], [0.0, 0.0, 49.074]], "sites_fractional": [["Ga", 0.9997, 0.5067, 0.5705], ["Ga", 0.1717, 0.842, 0.5743], ["Ga", 0.9981, 0.0027, 0.5726], ["Ga", 0.1672, 0.3395, 0.5704], ["Ga", 0.3361, 0.669, 0.5725], ["Ga", 0.3329, 0.1723, 0.5687], ["Ga", 0.5009, 0.5024, 0.5677], ["Ga", 0.6658, 0.8352, 0.5721], ["Ga", 0.503, 0.0069, 0.571], ["Ga", 0.6654, 0.3406, 0.5732], ["Ga", 0.8385, 0.6754, 0.5709], ["Ga", 0.8357, 0.1728, 0.573], ["N", 0.1705, 0.6737, 0.5602], ["N", 0.335, 0.0048, 0.5584], ["N", 0.1625, 0.1695, 0.5587], ["N", 0.3333, 0.5042, 0.5573], ["N", 0.501, 0.8378, 0.5591], ["N", 0.5025, 0.3362, 0.5569], ["N", 0.6699, 0.6722, 0.5578], ["N", 0.8308, 0.0037, 0.5595], ["N", 0.6703, 0.1755, 0.5598], ["N", 0.8318, 0.5041, 0.5588], ["N", 0.0079, 0.8419, 0.5587], ["N", 0.9987, 0.3387, 0.5579], ["Ga", 0.1676, 0.6682, 0.5195], ["Ga", 0.333, 0.9996, 0.5188], ["Ga", 0.1652, 0.1666, 0.5187], ["Ga", 0.3326, 0.5006, 0.5181], ["Ga", 0.5003, 0.8336, 0.5191], ["Ga", 0.5012, 0.3334, 0.5179], ["Ga", 0.6679, 0.6682, 0.5184], ["Ga", 0.8329, 0.0007, 0.5194], ["Ga", 0.6679, 0.1685, 0.5195], ["Ga", 0.8325, 0.5, 0.519], ["Ga", 0.0021, 0.835, 0.5191], ["Ga", 0.9992, 0.3336, 0.5187], ["N", 0.0, 0.5, 0.5058], ["N", 0.1667, 0.8333, 0.5058], ["N", 0.0, 0.0, 0.5058], ["N", 0.1667, 0.3333, 0.5058], ["N", 0.3333, 0.6667, 0.5058], ["N", 0.3333, 0.1667, 0.5058], ["N", 0.5, 0.5, 0.5058], ["N", 0.6667, 0.8333, 0.5058], ["N", 0.5, 0.0, 0.5058], ["N", 0.6667, 0.3333, 0.5058], ["N", 0.8333, 0.6667, 0.5058], ["N", 0.8333, 0.1667, 0.5058], ["Ga", 0.0, 0.5, 0.4659], ["Ga", 0.1667, 0.8333, 0.4659], ["Ga", 0.0, 0.0, 0.4659], ["Ga", 0.1667, 0.3333, 0.4659], ["Ga", 0.3333, 0.6667, 0.4659], ["Ga", 0.3333, 0.1667, 0.4659], ["Ga", 0.5, 0.5, 0.4659], ["Ga", 0.6667, 0.8333, 0.4659], ["Ga", 0.5, 0.0, 0.4659], ["Ga", 0.6667, 0.3333, 0.4659], ["Ga", 0.8333, 0.6667, 0.4659], ["Ga", 0.8333, 0.1667, 0.4659], ["N", 0.1667, 0.6667, 0.4529], ["N", 0.3333, 1.0, 0.4529], ["N", 0.1667, 0.1667, 0.4529], ["N", 0.3333, 0.5, 0.4529], ["N", 0.5, 0.8333, 0.4529], ["N", 0.5, 0.3333, 0.4529], ["N", 0.6667, 0.6667, 0.4529], ["N", 0.8333, 1.0, 0.4529], ["N", 0.6667, 0.1667, 0.4529], ["N", 0.8333, 0.5, 0.4529], ["N", 0.0, 0.8333, 0.4529], ["N", 1.0, 0.3333, 0.4529], ["Ga", 0.1667, 0.6667, 0.413], ["Ga", 0.3333, 1.0, 0.413], ["Ga", 0.1667, 0.1667, 0.413], ["Ga", 0.3333, 0.5, 0.413], ["Ga", 0.5, 0.8333, 0.413], ["Ga", 0.5, 0.3333, 0.413], ["Ga", 0.6667, 0.6667, 0.413], ["Ga", 0.8333, 1.0, 0.413], ["Ga", 0.6667, 0.1667, 0.413], ["Ga", 0.8333, 0.5, 0.413], ["Ga", 0.0, 0.8333, 0.413], ["Ga", 1.0, 0.3333, 0.413], ["N", 0.0, 0.5, 0.3999], ["N", 0.1667, 0.8333, 0.3999], ["N", 0.0, 0.0, 0.3999], ["N", 0.1667, 0.3333, 0.3999], ["N", 0.3333, 0.6667, 0.3999], ["N", 0.3333, 0.1667, 0.3999], ["N", 0.5, 0.5, 0.3999], ["N", 0.6667, 0.8333, 0.3999], ["N", 0.5, 0.0, 0.3999], ["N", 0.6667, 0.3333, 0.3999], ["N", 0.8333, 0.6667, 0.3999], ["N", 0.8333, 0.1667, 0.3999], ["Ga", 0.0, 0.5, 0.36], ["Ga", 0.1667, 0.8333, 0.36], ["Ga", 0.0, 0.0, 0.36], ["Ga", 0.1667, 0.3333, 0.36], ["Ga", 0.3333, 0.6667, 0.36], ["Ga", 0.3333, 0.1667, 0.36], ["Ga", 0.5, 0.5, 0.36], ["Ga", 0.6667, 0.8333, 0.36], ["Ga", 0.5, 0.0, 0.36], ["Ga", 0.6667, 0.3333, 0.36], ["Ga", 0.8333, 0.6667, 0.36], ["Ga", 0.8333, 0.1667, 0.36], ["N", 0.1667, 0.6667, 0.347], ["N", 0.3333, 1.0, 0.347], ["N", 0.1667, 0.1667, 0.347], ["N", 0.3333, 0.5, 0.347], ["N", 0.5, 0.8333, 0.347], ["N", 0.5, 0.3333, 0.347], ["N", 0.6667, 0.6667, 0.347], ["N", 0.8333, 1.0, 0.347], ["N", 0.6667, 0.1667, 0.347], ["N", 0.8333, 0.5, 0.347], ["N", 0.0, 0.8333, 0.347], ["N", 1.0, 0.3333, 0.347], ["H", 0.3333, 1.0, 0.3262], ["H", 0.1667, 0.1667, 0.3262], ["H", 0.3333, 0.5, 0.3262], ["H", 0.5, 0.8333, 0.3262], ["H", 0.6667, 0.6667, 0.3262], ["H", 0.6667, 0.1667, 0.3262], ["H", 0.8333, 0.5, 0.3262], ["H", 0.0, 0.8333, 0.3262], ["H", 1.0, 0.3333, 0.3262], ["Ga", 0.0013, 0.502, 0.0009], ["Ga", 0.1676, 0.8361, 0.9992], ["Ga", 0.0029, 0.0044, 0.9995], ["Ga", 0.1669, 0.3346, 0.0], ["Ga", 0.3325, 0.6659, 0.0001], ["Ga", 0.3386, 0.1702, 0.9985], ["Ga", 0.5007, 0.5008, 1.0], ["Ga", 0.6659, 0.8307, 1.0], ["Ga", 0.5018, 0.0015, 0.9994], ["Ga", 0.6668, 0.3334, 0.0009], ["Ga", 0.8344, 0.666, 0.0007], ["Ga", 0.8309, 0.1642, 0.0013], ["N", 0.1686, 0.6707, 0.0133], ["N", 0.3349, 0.001, 0.0123], ["N", 0.171, 0.1697, 0.0125], ["N", 0.3328, 0.4993, 0.0132], ["N", 0.4995, 0.8333, 0.0126], ["N", 0.4999, 0.3356, 0.0133], ["N", 0.6684, 0.6668, 0.0131], ["N", 0.8333, 0.9971, 0.0131], ["N", 0.6665, 0.1651, 0.0138], ["N", 0.834, 0.4994, 0.0136], ["N", 0.0011, 0.837, 0.0127], ["N", 0.9986, 0.3329, 0.0131], ["Ga", 0.1674, 0.6678, 0.0528], ["Ga", 0.3337, 0.0002, 0.0523], ["Ga", 0.1678, 0.1672, 0.0524], ["Ga", 0.3333, 0.4998, 0.0528], ["Ga", 0.4999, 0.8336, 0.0525], ["Ga", 0.4995, 0.3334, 0.0528], ["Ga", 0.6669, 0.6667, 0.0528], ["Ga", 0.8335, 0.9992, 0.0528], ["Ga", 0.6664, 0.1662, 0.0531], ["Ga", 0.8333, 0.4996, 0.0531], ["Ga", 0.0005, 0.8342, 0.0525], ["Ga", 1.0, 0.3334, 0.0529], ["N", 0.0, 0.5, 0.066], ["N", 0.1667, 0.8333, 0.066], ["N", 0.0, 0.0, 0.066], ["N", 0.1667, 0.3333, 0.066], ["N", 0.3333, 0.6667, 0.066], ["N", 0.3333, 0.1667, 0.066], ["N", 0.5, 0.5, 0.066], ["N", 0.6667, 0.8333, 0.066], ["N", 0.5, 0.0, 0.066], ["N", 0.6667, 0.3333, 0.066], ["N", 0.8333, 0.6667, 0.066], ["N", 0.8333, 0.1667, 0.066], ["Ga", 0.0, 0.5, 0.1058], ["Ga", 0.1667, 0.8333, 0.1058], ["Ga", 0.0, 0.0, 0.1058], ["Ga", 0.1667, 0.3333, 0.1058], ["Ga", 0.3333, 0.6667, 0.1058], ["Ga", 0.3333, 0.1667, 0.1058], ["Ga", 0.5, 0.5, 0.1058], ["Ga", 0.6667, 0.8333, 0.1058], ["Ga", 0.5, 0.0, 0.1058], ["Ga", 0.6667, 0.3333, 0.1058], ["Ga", 0.8333, 0.6667, 0.1058], ["Ga", 0.8333, 0.1667, 0.1058], ["N", 0.1667, 0.6667, 0.1189], ["N", 0.3333, 1.0, 0.1189], ["N", 0.1667, 0.1667, 0.1189], ["N", 0.3333, 0.5, 0.1189], ["N", 0.5, 0.8333, 0.1189], ["N", 0.5, 0.3333, 0.1189], ["N", 0.6667, 0.6667, 0.1189], ["N", 0.8333, 1.0, 0.1189], ["N", 0.6667, 0.1667, 0.1189], ["N", 0.8333, 0.5, 0.1189], ["N", 0.0, 0.8333, 0.1189], ["N", 1.0, 0.3333, 0.1189], ["Ga", 0.1667, 0.6667, 0.1588], ["Ga", 0.3333, 1.0, 0.1588], ["Ga", 0.1667, 0.1667, 0.1588], ["Ga", 0.3333, 0.5, 0.1588], ["Ga", 0.5, 0.8333, 0.1588], ["Ga", 0.5, 0.3333, 0.1588], ["Ga", 0.6667, 0.6667, 0.1588], ["Ga", 0.8333, 1.0, 0.1588], ["Ga", 0.6667, 0.1667, 0.1588], ["Ga", 0.8333, 0.5, 0.1588], ["Ga", 0.0, 0.8333, 0.1588], ["Ga", 1.0, 0.3333, 0.1588], ["N", 0.0, 0.5, 0.1718], ["N", 0.1667, 0.8333, 0.1718], ["N", 0.0, 0.0, 0.1718], ["N", 0.1667, 0.3333, 0.1718], ["N", 0.3333, 0.6667, 0.1718], ["N", 0.3333, 0.1667, 0.1718], ["N", 0.5, 0.5, 0.1718], ["N", 0.6667, 0.8333, 0.1718], ["N", 0.5, 0.0, 0.1718], ["N", 0.6667, 0.3333, 0.1718], ["N", 0.8333, 0.6667, 0.1718], ["N", 0.8333, 0.1667, 0.1718], ["Ga", 0.0, 0.5, 0.2117], ["Ga", 0.1667, 0.8333, 0.2117], ["Ga", 0.0, 0.0, 0.2117], ["Ga", 0.1667, 0.3333, 0.2117], ["Ga", 0.3333, 0.6667, 0.2117], ["Ga", 0.3333, 0.1667, 0.2117], ["Ga", 0.5, 0.5, 0.2117], ["Ga", 0.6667, 0.8333, 0.2117], ["Ga", 0.5, 0.0, 0.2117], ["Ga", 0.6667, 0.3333, 0.2117], ["Ga", 0.8333, 0.6667, 0.2117], ["Ga", 0.8333, 0.1667, 0.2117], ["N", 0.1667, 0.6667, 0.2247], ["N", 0.3333, 1.0, 0.2247], ["N", 0.1667, 0.1667, 0.2247], ["N", 0.3333, 0.5, 0.2247], ["N", 0.5, 0.8333, 0.2247], ["N", 0.5, 0.3333, 0.2247], ["N", 0.6667, 0.6667, 0.2247], ["N", 0.8333, 1.0, 0.2247], ["N", 0.6667, 0.1667, 0.2247], ["N", 0.8333, 0.5, 0.2247], ["N", 0.0, 0.8333, 0.2247], ["N", 1.0, 0.3333, 0.2247], ["H", 0.3333, 1.0, 0.2455], ["H", 0.1667, 0.1667, 0.2455], ["H", 0.3333, 0.5, 0.2455], ["H", 0.5, 0.8333, 0.2455], ["H", 0.6667, 0.6667, 0.2455], ["H", 0.6667, 0.1667, 0.2455], ["H", 0.8333, 0.5, 0.2455], ["H", 0.0, 0.8333, 0.2455], ["H", 1.0, 0.3333, 0.2455], ["O", 0.6191, 0.2622, 0.819], ["O", 0.1482, 0.839, 0.9613], ["Nb", 0.5163, 0.1796, 0.9377], ["Nb", 0.5138, 0.6378, 0.9343], ["Nb", 0.8381, 0.8415, 0.6332], ["Ho", 0.6036, 0.9233, 0.6795], ["O", 0.0269, 0.049, 0.962], ["Nb", 0.9155, 0.8459, 0.6978], ["O", 0.0788, 0.1037, 0.8554], ["O", 0.4749, 0.2804, 0.7724], ["O", 0.9903, 0.7787, 0.7211], ["Nb", 0.5591, 0.5434, 0.684], ["O", 0.6417, 0.8202, 0.9621], ["O", 0.3509, 0.1604, 0.9611], ["O", 0.8335, 0.3901, 0.7607], ["O", 0.3733, 0.6648, 0.6095], ["O", 0.9062, 0.3654, 0.8112], ["O", 0.8772, 0.5295, 0.9142], ["O", 0.8365, 0.234, 0.7036], ["O", 0.5274, 0.8185, 0.9174], ["Nb", 0.2832, 0.1258, 0.7715], ["O", 0.1362, 0.3338, 0.9622], ["O", 0.8874, 0.6708, 0.8433], ["O", 0.6405, 0.1475, 0.7725], ["O", 0.7924, 0.9256, 0.6612], ["O", 0.8697, 0.4736, 0.7029], ["O", 0.9392, 0.7886, 0.6598], ["O", 0.9867, 0.3457, 0.9235], ["O", 0.1088, 0.4977, 0.7654], ["O", 0.9606, 0.982, 0.6096], ["Ho", 0.83, 0.5505, 0.6387], ["O", 0.8194, 0.0249, 0.9189], ["O", 0.662, 0.137, 0.9197], ["Ho", 0.1719, 0.0144, 0.9321], ["O", 0.5086, 0.5255, 0.9629], ["O", 0.7818, 0.3801, 0.869], ["Ho", 0.9991, 0.6012, 0.7418], ["O", 0.6347, 0.1298, 0.6677], ["O", 0.0942, 0.3103, 0.7084], ["O", 0.4004, 0.8721, 0.6587], ["O", 0.4574, 0.4488, 0.711], ["O", 0.1504, 0.3677, 0.6067], ["O", 0.901, 0.883, 0.8047], ["Nb", 0.3736, 0.9765, 0.6341], ["O", 0.3317, 0.5212, 0.9183], ["Nb", 0.7027, 0.2955, 0.6862], ["O", 0.0046, 0.805, 0.9145], ["O", 0.6146, 0.2352, 0.7201], ["O", 0.859, 0.6584, 0.9638], ["O", 0.6804, 0.6397, 0.6429], ["O", 0.6086, 0.9742, 0.7228], ["O", 0.407, 0.1498, 0.6511], ["O", 0.8515, 0.0673, 0.8382], ["O", 0.7237, 0.6886, 0.6999], ["O", 0.8679, 0.7013, 0.6072], ["Nb", 0.0135, 0.0702, 0.819], ["O", 0.1287, 0.5766, 0.7098], ["O", 0.8747, 0.3855, 0.6566], ["Nb", 0.9863, 0.1773, 0.9407], ["O", 0.2841, 0.9813, 0.7595], ["O", 0.4195, 0.4353, 0.6513], ["Nb", 0.6448, 0.9684, 0.9377], ["O", 0.1145, 0.4182, 0.659], ["Nb", 0.1779, 0.5203, 0.9373], ["Nb", 0.7942, 0.3336, 0.9036], ["O", 0.0452, 0.2249, 0.7983], ["Ho", 0.828, 0.6758, 0.8866], ["Nb", 0.9745, 0.3378, 0.7787], ["O", 0.3677, 0.0699, 0.9143], ["O", 0.9861, 0.508, 0.609], ["Nb", 0.0046, 0.3635, 0.6265], ["O", 0.3452, 0.2056, 0.6054], ["O", 0.1871, 0.081, 0.8052], ["Nb", 0.7109, 0.1454, 0.7377], ["O", 0.1534, 0.6486, 0.9195], ["O", 0.8613, 0.1999, 0.6106], ["O", 0.6173, 0.3251, 0.9119], ["O", 0.5189, 0.0106, 0.961], ["O", 0.847, 0.1969, 0.8807], ["O", 0.6317, 0.4109, 0.6679], ["O", 0.8233, 0.1291, 0.9639], ["Nb", 0.0166, 0.4187, 0.6916], ["O", 0.3221, 0.6389, 0.9628], ["Nb", 0.4972, 0.6316, 0.6294], ["Nb", 0.0302, 0.1324, 0.7216], ["O", 0.1584, 0.154, 0.7487], ["Nb", 0.8774, 0.6959, 0.8066], ["Nb", 0.0003, 0.674, 0.9413], ["O", 0.6565, 0.8006, 0.6103], ["Nb", 0.6543, 0.3289, 0.7851], ["O", 0.2157, 0.8737, 0.6115], ["O", 0.8294, 0.8748, 0.8773], ["O", 0.6366, 0.6315, 0.911], ["O", 0.0684, 0.1349, 0.9095], ["O", 0.898, 0.1797, 0.7513], ["O", 0.078, 0.0442, 0.6946], ["Ho", 0.7736, 0.2234, 0.8404], ["O", 0.0088, 0.6987, 0.7849], ["O", 0.8566, 0.9574, 0.7199], ["O", 0.7217, 0.5307, 0.7923], ["O", 0.4993, 0.6811, 0.6678], ["Nb", 0.4727, 0.3197, 0.6309], ["O", 0.4876, 0.4885, 0.6049], ["O", 0.5112, 0.0229, 0.6085], ["Nb", 0.9158, 0.0622, 0.8785], ["O", 0.0313, 0.5348, 0.9638], ["O", 0.6483, 0.3676, 0.6117], ["O", 0.6416, 0.3044, 0.9651]]}, "structure_after_r2scan": {"lattice_angstrom": [[9.567, 5.524, 0.0], [-9.567, 5.524, 0.0], [0.0, 0.0, 49.074]], "sites_fractional": [["Ga", 0.9978, 0.5028, 0.5715], ["Ga", 0.1707, 0.8388, 0.5742], ["Ga", 0.9965, 0.9987, 0.5732], ["Ga", 0.1655, 0.3373, 0.5707], ["Ga", 0.3357, 0.6663, 0.5725], ["Ga", 0.3313, 0.1687, 0.5688], ["Ga", 0.4987, 0.4985, 0.5677], ["Ga", 0.6645, 0.8312, 0.5725], ["Ga", 0.5016, 0.0036, 0.5708], ["Ga", 0.6638, 0.3374, 0.5731], ["Ga", 0.8372, 0.6717, 0.5709], ["Ga", 0.8334, 0.1685, 0.5726], ["N", 0.1687, 0.6698, 0.5605], ["N", 0.334, 0.0016, 0.5582], ["N", 0.1609, 0.1667, 0.5591], ["N", 0.3319, 0.5014, 0.5573], ["N", 0.5007, 0.8351, 0.5591], ["N", 0.5009, 0.3328, 0.5569], ["N", 0.6681, 0.6685, 0.558], ["N", 0.8299, 0.9997, 0.5596], ["N", 0.6687, 0.1727, 0.5597], ["N", 0.8309, 0.5009, 0.5589], ["N", 0.0065, 0.8387, 0.5589], ["N", 0.9969, 0.3357, 0.558], ["Ga", 0.1672, 0.6676, 0.5197], ["Ga", 0.3329, 0.9992, 0.5188], ["Ga", 0.1648, 0.1663, 0.519], ["Ga", 0.3324, 0.5003, 0.5182], ["Ga", 0.5004, 0.8333, 0.5191], ["Ga", 0.501, 0.333, 0.5179], ["Ga", 0.6677, 0.6678, 0.5185], ["Ga", 0.8329, 0.0, 0.5195], ["Ga", 0.6676, 0.1682, 0.5194], ["Ga", 0.8326, 0.4997, 0.5191], ["Ga", 0.0019, 0.8347, 0.5193], ["Ga", 0.9991, 0.3336, 0.5188], ["N", 0.0, 0.5, 0.5058], ["N", 0.1667, 0.8333, 0.5058], ["N", 0.0, 0.0, 0.5058], ["N", 0.1667, 0.3333, 0.5058], ["N", 0.3333, 0.6667, 0.5058], ["N", 0.3333, 0.1667, 0.5058], ["N", 0.5, 0.5, 0.5058], ["N", 0.6667, 0.8333, 0.5058], ["N", 0.5, 0.0, 0.5058], ["N", 0.6667, 0.3333, 0.5058], ["N", 0.8333, 0.6667, 0.5058], ["N", 0.8333, 0.1667, 0.5058], ["Ga", 0.0, 0.5, 0.4659], ["Ga", 0.1667, 0.8333, 0.4659], ["Ga", 0.0, 0.0, 0.4659], ["Ga", 0.1667, 0.3333, 0.4659], ["Ga", 0.3333, 0.6667, 0.4659], ["Ga", 0.3333, 0.1667, 0.4659], ["Ga", 0.5, 0.5, 0.4659], ["Ga", 0.6667, 0.8333, 0.4659], ["Ga", 0.5, 0.0, 0.4659], ["Ga", 0.6667, 0.3333, 0.4659], ["Ga", 0.8333, 0.6667, 0.4659], ["Ga", 0.8333, 0.1667, 0.4659], ["N", 0.1667, 0.6667, 0.4529], ["N", 0.3333, 1.0, 0.4529], ["N", 0.1667, 0.1667, 0.4529], ["N", 0.3333, 0.5, 0.4529], ["N", 0.5, 0.8333, 0.4529], ["N", 0.5, 0.3333, 0.4529], ["N", 0.6667, 0.6667, 0.4529], ["N", 0.8333, 1.0, 0.4529], ["N", 0.6667, 0.1667, 0.4529], ["N", 0.8333, 0.5, 0.4529], ["N", 0.0, 0.8333, 0.4529], ["N", 1.0, 0.3333, 0.4529], ["Ga", 0.1667, 0.6667, 0.413], ["Ga", 0.3333, 1.0, 0.413], ["Ga", 0.1667, 0.1667, 0.413], ["Ga", 0.3333, 0.5, 0.413], ["Ga", 0.5, 0.8333, 0.413], ["Ga", 0.5, 0.3333, 0.413], ["Ga", 0.6667, 0.6667, 0.413], ["Ga", 0.8333, 1.0, 0.413], ["Ga", 0.6667, 0.1667, 0.413], ["Ga", 0.8333, 0.5, 0.413], ["Ga", 0.0, 0.8333, 0.413], ["Ga", 1.0, 0.3333, 0.413], ["N", 0.0, 0.5, 0.3999], ["N", 0.1667, 0.8333, 0.3999], ["N", 0.0, 0.0, 0.3999], ["N", 0.1667, 0.3333, 0.3999], ["N", 0.3333, 0.6667, 0.3999], ["N", 0.3333, 0.1667, 0.3999], ["N", 0.5, 0.5, 0.3999], ["N", 0.6667, 0.8333, 0.3999], ["N", 0.5, 0.0, 0.3999], ["N", 0.6667, 0.3333, 0.3999], ["N", 0.8333, 0.6667, 0.3999], ["N", 0.8333, 0.1667, 0.3999], ["Ga", 0.0, 0.5, 0.36], ["Ga", 0.1667, 0.8333, 0.36], ["Ga", 0.0, 0.0, 0.36], ["Ga", 0.1667, 0.3333, 0.36], ["Ga", 0.3333, 0.6667, 0.36], ["Ga", 0.3333, 0.1667, 0.36], ["Ga", 0.5, 0.5, 0.36], ["Ga", 0.6667, 0.8333, 0.36], ["Ga", 0.5, 0.0, 0.36], ["Ga", 0.6667, 0.3333, 0.36], ["Ga", 0.8333, 0.6667, 0.36], ["Ga", 0.8333, 0.1667, 0.36], ["N", 0.1667, 0.6667, 0.347], ["N", 0.3333, 1.0, 0.347], ["N", 0.1667, 0.1667, 0.347], ["N", 0.3333, 0.5, 0.347], ["N", 0.5, 0.8333, 0.347], ["N", 0.5, 0.3333, 0.347], ["N", 0.6667, 0.6667, 0.347], ["N", 0.8333, 1.0, 0.347], ["N", 0.6667, 0.1667, 0.347], ["N", 0.8333, 0.5, 0.347], ["N", 0.0, 0.8333, 0.347], ["N", 1.0, 0.3333, 0.347], ["H", 0.3333, 1.0, 0.3262], ["H", 0.1667, 0.1667, 0.3262], ["H", 0.3333, 0.5, 0.3262], ["H", 0.5, 0.8333, 0.3262], ["H", 0.6667, 0.6667, 0.3262], ["H", 0.6667, 0.1667, 0.3262], ["H", 0.8333, 0.5, 0.3262], ["H", 0.0, 0.8333, 0.3262], ["H", 1.0, 0.3333, 0.3262], ["Ga", 0.0003, 0.4987, 0.0012], ["Ga", 0.1663, 0.8327, 0.9991], ["Ga", 0.0024, 0.0016, 0.0001], ["Ga", 0.1661, 0.3316, 0.0003], ["Ga", 0.3312, 0.6625, 0.9999], ["Ga", 0.3373, 0.167, 0.9983], ["Ga", 0.4992, 0.4977, 0.0005], ["Ga", 0.6648, 0.8276, 0.0005], ["Ga", 0.5004, 0.9983, 0.9996], ["Ga", 0.665, 0.3302, 0.0007], ["Ga", 0.8335, 0.6628, 0.0007], ["Ga", 0.8302, 0.1615, 0.0014], ["N", 0.1677, 0.6679, 0.0132], ["N", 0.3337, 0.9981, 0.0122], ["N", 0.1705, 0.1673, 0.0127], ["N", 0.3316, 0.4969, 0.0134], ["N", 0.4983, 0.8303, 0.0127], ["N", 0.4988, 0.3323, 0.0133], ["N", 0.6678, 0.6639, 0.0132], ["N", 0.8326, 0.9945, 0.0133], ["N", 0.6657, 0.1625, 0.0137], ["N", 0.8327, 0.4961, 0.0136], ["N", 0.0003, 0.8338, 0.0126], ["N", 0.9979, 0.33, 0.0132], ["Ga", 0.1674, 0.6676, 0.0528], ["Ga", 0.3334, 0.9999, 0.0522], ["Ga", 0.168, 0.1671, 0.0525], ["Ga", 0.333, 0.4995, 0.0529], ["Ga", 0.4995, 0.8332, 0.0526], ["Ga", 0.4993, 0.3329, 0.0527], ["Ga", 0.6669, 0.6663, 0.0529], ["Ga", 0.8334, 0.999, 0.0529], ["Ga", 0.6663, 0.166, 0.0531], ["Ga", 0.833, 0.4992, 0.0531], ["Ga", 0.0003, 0.8337, 0.0526], ["Ga", 0.9999, 0.333, 0.053], ["N", 0.0, 0.5, 0.066], ["N", 0.1667, 0.8333, 0.066], ["N", 0.0, 0.0, 0.066], ["N", 0.1667, 0.3333, 0.066], ["N", 0.3333, 0.6667, 0.066], ["N", 0.3333, 0.1667, 0.066], ["N", 0.5, 0.5, 0.066], ["N", 0.6667, 0.8333, 0.066], ["N", 0.5, 0.0, 0.066], ["N", 0.6667, 0.3333, 0.066], ["N", 0.8333, 0.6667, 0.066], ["N", 0.8333, 0.1667, 0.066], ["Ga", 0.0, 0.5, 0.1058], ["Ga", 0.1667, 0.8333, 0.1058], ["Ga", 0.0, 0.0, 0.1058], ["Ga", 0.1667, 0.3333, 0.1058], ["Ga", 0.3333, 0.6667, 0.1058], ["Ga", 0.3333, 0.1667, 0.1058], ["Ga", 0.5, 0.5, 0.1058], ["Ga", 0.6667, 0.8333, 0.1058], ["Ga", 0.5, 0.0, 0.1058], ["Ga", 0.6667, 0.3333, 0.1058], ["Ga", 0.8333, 0.6667, 0.1058], ["Ga", 0.8333, 0.1667, 0.1058], ["N", 0.1667, 0.6667, 0.1189], ["N", 0.3333, 1.0, 0.1189], ["N", 0.1667, 0.1667, 0.1189], ["N", 0.3333, 0.5, 0.1189], ["N", 0.5, 0.8333, 0.1189], ["N", 0.5, 0.3333, 0.1189], ["N", 0.6667, 0.6667, 0.1189], ["N", 0.8333, 1.0, 0.1189], ["N", 0.6667, 0.1667, 0.1189], ["N", 0.8333, 0.5, 0.1189], ["N", 0.0, 0.8333, 0.1189], ["N", 1.0, 0.3333, 0.1189], ["Ga", 0.1667, 0.6667, 0.1588], ["Ga", 0.3333, 1.0, 0.1588], ["Ga", 0.1667, 0.1667, 0.1588], ["Ga", 0.3333, 0.5, 0.1588], ["Ga", 0.5, 0.8333, 0.1588], ["Ga", 0.5, 0.3333, 0.1588], ["Ga", 0.6667, 0.6667, 0.1588], ["Ga", 0.8333, 1.0, 0.1588], ["Ga", 0.6667, 0.1667, 0.1588], ["Ga", 0.8333, 0.5, 0.1588], ["Ga", 0.0, 0.8333, 0.1588], ["Ga", 1.0, 0.3333, 0.1588], ["N", 0.0, 0.5, 0.1718], ["N", 0.1667, 0.8333, 0.1718], ["N", 0.0, 0.0, 0.1718], ["N", 0.1667, 0.3333, 0.1718], ["N", 0.3333, 0.6667, 0.1718], ["N", 0.3333, 0.1667, 0.1718], ["N", 0.5, 0.5, 0.1718], ["N", 0.6667, 0.8333, 0.1718], ["N", 0.5, 0.0, 0.1718], ["N", 0.6667, 0.3333, 0.1718], ["N", 0.8333, 0.6667, 0.1718], ["N", 0.8333, 0.1667, 0.1718], ["Ga", 0.0, 0.5, 0.2117], ["Ga", 0.1667, 0.8333, 0.2117], ["Ga", 0.0, 0.0, 0.2117], ["Ga", 0.1667, 0.3333, 0.2117], ["Ga", 0.3333, 0.6667, 0.2117], ["Ga", 0.3333, 0.1667, 0.2117], ["Ga", 0.5, 0.5, 0.2117], ["Ga", 0.6667, 0.8333, 0.2117], ["Ga", 0.5, 0.0, 0.2117], ["Ga", 0.6667, 0.3333, 0.2117], ["Ga", 0.8333, 0.6667, 0.2117], ["Ga", 0.8333, 0.1667, 0.2117], ["N", 0.1667, 0.6667, 0.2247], ["N", 0.3333, 1.0, 0.2247], ["N", 0.1667, 0.1667, 0.2247], ["N", 0.3333, 0.5, 0.2247], ["N", 0.5, 0.8333, 0.2247], ["N", 0.5, 0.3333, 0.2247], ["N", 0.6667, 0.6667, 0.2247], ["N", 0.8333, 1.0, 0.2247], ["N", 0.6667, 0.1667, 0.2247], ["N", 0.8333, 0.5, 0.2247], ["N", 0.0, 0.8333, 0.2247], ["N", 1.0, 0.3333, 0.2247], ["H", 0.3333, 1.0, 0.2455], ["H", 0.1667, 0.1667, 0.2455], ["H", 0.3333, 0.5, 0.2455], ["H", 0.5, 0.8333, 0.2455], ["H", 0.6667, 0.6667, 0.2455], ["H", 0.6667, 0.1667, 0.2455], ["H", 0.8333, 0.5, 0.2455], ["H", 0.0, 0.8333, 0.2455], ["H", 1.0, 0.3333, 0.2455], ["O", 0.5752, 0.1867, 0.8218], ["O", 0.1444, 0.8292, 0.9611], ["Nb", 0.5115, 0.1692, 0.9379], ["Nb", 0.5058, 0.6258, 0.9349], ["Nb", 0.8348, 0.8274, 0.6335], ["Ho", 0.5939, 0.9048, 0.6775], ["O", 0.0261, 0.0407, 0.9625], ["Nb", 0.9079, 0.811, 0.6992], ["O", 0.0585, 0.0637, 0.8562], ["O", 0.458, 0.2321, 0.7755], ["O", 0.978, 0.7349, 0.7215], ["Nb", 0.5459, 0.5233, 0.6838], ["O", 0.637, 0.8112, 0.9627], ["O", 0.345, 0.1507, 0.961], ["O", 0.8058, 0.3427, 0.7598], ["O", 0.3742, 0.6595, 0.6093], ["O", 0.8413, 0.3014, 0.8094], ["O", 0.8734, 0.5146, 0.9143], ["O", 0.813, 0.1967, 0.7025], ["O", 0.5216, 0.8073, 0.9178], ["Nb", 0.2642, 0.0852, 0.7742], ["O", 0.1333, 0.3251, 0.9625], ["O", 0.8755, 0.6396, 0.8457], ["O", 0.6177, 0.0998, 0.7718], ["O", 0.7837, 0.9063, 0.6614], ["O", 0.8464, 0.4331, 0.705], ["O", 0.9281, 0.7633, 0.6601], ["O", 0.9865, 0.3351, 0.9234], ["O", 0.0776, 0.448, 0.7676], ["O", 0.9578, 0.97, 0.6101], ["Ho", 0.8221, 0.5355, 0.6385], ["O", 0.8151, 0.0069, 0.9204], ["O", 0.6602, 0.1259, 0.9204], ["Ho", 0.1671, 0.0016, 0.9322], ["O", 0.5019, 0.5147, 0.9634], ["O", 0.7752, 0.3521, 0.8685], ["Ho", 0.9741, 0.5543, 0.7434], ["O", 0.6271, 0.1104, 0.665], ["O", 0.0676, 0.2674, 0.7096], ["O", 0.3908, 0.8569, 0.6579], ["O", 0.4436, 0.4303, 0.7107], ["O", 0.1448, 0.3626, 0.6069], ["O", 0.871, 0.8356, 0.8073], ["Nb", 0.371, 0.9672, 0.6336], ["O", 0.3251, 0.5077, 0.9185], ["Nb", 0.6856, 0.27, 0.6854], ["O", 0.9995, 0.792, 0.9146], ["O", 0.5886, 0.195, 0.7181], ["O", 0.856, 0.6494, 0.9639], ["O", 0.6723, 0.6237, 0.6424], ["O", 0.5913, 0.9388, 0.7207], ["O", 0.4048, 0.1396, 0.6516], ["O", 0.8282, 0.0288, 0.8408], ["O", 0.7132, 0.6607, 0.6998], ["O", 0.8624, 0.6889, 0.6074], ["Nb", 0.9838, 0.0238, 0.8205], ["O", 0.1061, 0.5331, 0.7117], ["O", 0.8665, 0.3715, 0.6573], ["Nb", 0.9839, 0.1663, 0.9413], ["O", 0.2588, 0.9364, 0.7631], ["O", 0.4099, 0.4196, 0.651], ["Nb", 0.6396, 0.956, 0.9383], ["O", 0.0919, 0.3731, 0.6601], ["Nb", 0.1732, 0.5091, 0.9373], ["Nb", 0.7913, 0.3175, 0.9035], ["O", 0.0049, 0.1764, 0.7996], ["Ho", 0.8177, 0.6566, 0.8884], ["Nb", 0.9387, 0.2858, 0.7787], ["O", 0.3631, 0.0572, 0.9148], ["O", 0.9763, 0.4946, 0.6097], ["Nb", 0.9944, 0.3469, 0.6268], ["O", 0.3413, 0.1891, 0.6057], ["O", 0.1594, 0.0426, 0.8068], ["Nb", 0.6859, 0.109, 0.7364], ["O", 0.15, 0.6391, 0.9198], ["O", 0.8537, 0.1861, 0.6103], ["O", 0.6148, 0.3117, 0.9115], ["O", 0.5153, 0.0021, 0.9613], ["O", 0.8419, 0.1743, 0.8821], ["O", 0.6224, 0.3938, 0.6673], ["O", 0.8219, 0.1226, 0.9641], ["Nb", 0.9944, 0.3792, 0.6924], ["O", 0.319, 0.6303, 0.9628], ["Nb", 0.4935, 0.6192, 0.629], ["Nb", 0.0155, 0.0943, 0.7237], ["O", 0.1459, 0.1206, 0.7508], ["Nb", 0.8517, 0.6488, 0.809], ["Nb", 0.9962, 0.662, 0.9414], ["O", 0.6555, 0.7905, 0.6104], ["Nb", 0.6351, 0.2744, 0.7895], ["O", 0.2126, 0.8659, 0.6114], ["O", 0.8124, 0.8472, 0.8795], ["O", 0.6288, 0.6159, 0.9125], ["O", 0.0629, 0.1191, 0.9102], ["O", 0.8737, 0.1386, 0.7502], ["O", 0.0657, 0.0095, 0.6962], ["Ho", 0.7418, 0.1738, 0.8432], ["O", 0.979, 0.6509, 0.7862], ["O", 0.8476, 0.9155, 0.7227], ["O", 0.6981, 0.4737, 0.7979], ["O", 0.4911, 0.6655, 0.6673], ["Nb", 0.468, 0.3073, 0.6311], ["O", 0.4781, 0.4742, 0.6046], ["O", 0.5095, 0.0144, 0.6083], ["Nb", 0.9033, 0.0349, 0.8803], ["O", 0.0266, 0.5241, 0.964], ["O", 0.6443, 0.36, 0.6116], ["O", 0.6374, 0.2965, 0.9649]]}, "definitions": "The barrier for holes is the channel's valence edge less the insulator's, and that for electrons is the insulator's conduction edge less the channel's. By our own rule, the glass's valence edge passes over one filled level for every 20 anions, which in oxides usually puts it 0.2 to 0.7 eV under the highest, and with nitrogen can put it further. Its conduction edge passes over up to as many empty levels that are spread over fewer than ten atoms.", "run_times": ["r²SCAN and HSE06 on the channel's crystal in our DFT code (4 atoms): 11 s on 16 vCPUs (Intel Xeon).", "melt, quench and vibrations of the glass with PET-MAD, 6 runs (99 atoms): 928 to 1,948 s each on 4 vCPUs (AMD EPYC, Intel Xeon).", "r²SCAN relaxation of the glass in our DFT code, 6 runs (99 atoms): 305 to 1,123 s each on 16 vCPUs (Intel Xeon).", "levels of the glass in our DFT code, once with HSE06 and twice with dielectric-dependent PBE0, 6 runs (99 atoms): 369 to 822 s each on 16 vCPUs (Intel Xeon).", "melt and quench of the insulator on the channel with PET-MAD, 10 runs (276 atoms): 977 to 2,527 s each on 16 vCPUs (AMD EPYC).", "r²SCAN relaxation of the stack in our DFT code, 10 runs (366 atoms): 427 to 1,225 s each on 16 vCPUs (AMD EPYC, Intel Xeon)."]}